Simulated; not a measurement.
{"formula": "Li3ScNp2Se6", "space_group": "C2/m", "property": "electric field gradients and quadrupole couplings", "method": {"name": "r²SCAN", "program": "dft", "known_error": "In our tests on 74 crystals, none a known magnet or with a U, 83 quadrupole couplings lay typically 10% from the measured ones, but small ones can be far off, and in four salts with nearly degenerate d orbitals Fe's Mössbauer splittings were mostly 1.6 to 3 times too large."}, "notes": ["The gradients are for atoms at rest. Vzz is the tensor's principal value of largest size. A coupling is the size of eQVzz/h, for the isotope's tabulated quadrupole moment Q (Stone, IAEA, INDC(NDS)-0833, 2021). A site's number counts its element's sites in the structure's order.", "Spin–orbit coupling is left out, which can move the gradients at and beside Np. In our tests it moved some heavy elements' by next to nothing, and Bi's in Bi₂Se₃ by over half.", "The gradients are those of the magnetic state, whose order, uneven filling of the orbitals or slight distortion can give a site a gradient or an asymmetry that the structure's symmetry forbids. Where it makes a site's atoms differ, the largest is given. An NQR line leaves out the hyperfine field of that order, which would split it.", "The remaining notes are on the crystal's structure and ground state.", "A partly filled 5f shell has several states in r²SCAN, and a calculation can end in one that is up to 0.1 eV per atom above the lowest, with another gap and another ranking of the magnetic orders.", "The ground state's moments on neptunium are the spins alone, without the orbital moments that spin–orbit coupling brings. The real moments on neptunium, and their order, may be quite different, or they may vanish.", "r²SCAN puts the filled 5f levels of neptunium too high and the empty ones too low, so the real gap may be much wider than r²SCAN's.", "The ground state's two gaps alone don't show whether spin–orbit coupling has inverted the bands.", "With spin–orbit coupling a gap in r²SCAN is usually too narrow, unless the bands are inverted, so it needn't be nearer the real one than the gap without.", "r²SCAN can choose the wrong magnetic order, or give one to a crystal that really has none."], "caution": "The crystal's structure or ground state is in some doubt; see the notes after the results.", "values": {"sites": {"Li1": {"Vzz_1e21_V_per_m2": 0.052, "asymmetry": 0.09, "isotope": "7Li", "quadrupole_coupling_size_MHz": 0.05, "highest_NQR_line_MHz": 0.025}, "Li2": {"Vzz_1e21_V_per_m2": -0.039, "asymmetry": 0.14, "isotope": "7Li", "quadrupole_coupling_size_MHz": 0.038, "highest_NQR_line_MHz": 0.019}, "Sc": {"Vzz_1e21_V_per_m2": -0.32, "asymmetry": 0.44, "Vzz_axis": "along c", "isotope": "45Sc", "quadrupole_coupling_size_MHz": 1.71, "highest_NQR_line_MHz": 0.359}, "Np": {"Vzz_1e21_V_per_m2": null}, "Se1": {"Vzz_1e21_V_per_m2": 3.59, "asymmetry": 0.17}, "Se2": {"Vzz_1e21_V_per_m2": 4.03, "asymmetry": 0.3}}}, "structure": {"cell": {"a": 7.066, "b": 12.299, "c": 6.875, "beta": 109.73}, "sites": [["Li", "2a", 0, 0, 0], ["Li", "4g", 0, 0.343, 0], ["Sc", "2d", 0, 0.5, 0.5], ["Np", "4h", 0, 0.1668, 0.5], ["Se", "4i", 0.2664, 0, 0.7484], ["Se", "8j", 0.2398, 0.3431, 0.7522]], "relaxed_in": "r²SCAN", "starting_structure": "a calculated one from the Alexandria database"}, "ground_state": {"method": "r²SCAN", "program": "dft", "energy_above_hull_meV_per_atom": 20, "magnetic_order": "ferromagnetic", "kind_of_order_is_decided_in_this_method": false}, "notes_on_the_results": {"notes": ["In 10²¹ V/m², Vzz comes out as +8.12 (asymmetry 0.40) at Np. That isn't given as a value, since the f shell may be partly filled, and this calculation can't be relied on for which of its orbitals are filled.", "The remaining notes are on the crystal's structure and ground state.", "The magnetic order is undecided, since the lowest states are too close to rank with confidence.", "The gap depends on the order: in r²SCAN and on the same k-points, another state, with opposed spins and no net moment, has a gap that is 0.22 eV wider."]}, "run_times": {"this_property": ["r²SCAN single point with electric field gradients (12 atoms, 160 k-points, spin-polarised): 9.3 min on 16 vCPUs (Intel Xeon)."]}}